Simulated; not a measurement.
{"material": "amorphous B₁O₁.₂₉N₀.₁₄ on Si", "family": "amorphous insulators on silicon, germanium and other cubic channels", "design": {"channel": "Si", "host": "B", "guest": null, "share": 0.3, "nitrogen": 0.1}, "what": "one periodic stack of amorphous B₁O₁.₂₉N₀.₁₄ and Si(001), with two interfaces", "formula": "B60N10O91Si88", "method": "A stack is periodic, with two abrupt interfaces on Si(001), and has no native oxide, interlayer, hydrogen or fixed charge. The insulator has just enough extra anions to take the electrons of the faces' cut bonds. The insulator was melted and quenched between the faces by the learned potential PET-MAD, with every mass set to 25 u, under restraints that keep the channel whole, its back bonds free of anions, the anions apart and the film unpolarised. Then r²SCAN relaxed it for up to about eight steps at one k-point, with the channel's inner planes held, and lined up the two sides by the potentials at their atoms. The insulator's edges are medians over 6 cells of the glass alone, which PET-MAD quenched and r²SCAN relaxed. They are from PBE0 with 1/ε∞ of exact exchange, in one snapshot of PET-MAD's zero-point and 300 K vibrations. The channel's edges are HSE06's at r²SCAN's lattice, with the valence edge raised as spin–orbit coupling raises r²SCAN's. The code is our DFT code, but for the channel's lattice and spin–orbit shift and the glass's ε∞, which are VASP's.", "check_against_measurements": {"summary": "This method failed its check, against internal photoemission from one group on 12 channels and photoemission from seven groups on silicon. Between channels, a change in the insulator's conduction edge over the channel's valence edge was 0.68 eV off (root mean square), where 0.5 was allowed and predicting no change gives 0.70. A change of insulator was 0.69 eV off for electrons, against 0.64, and 0.87 for holes, against 0.92. Without silica, both were about twice as far off as predicting no change. Against internal photoemission, the conduction edges of insulators other than silica lay 0.5 eV too low on silicon, on average, and 0.5 eV too high on germanium. Barriers for holes were 0.7 eV too high on average, and Al₂O₃'s and HfO₂'s on silicon 0.9 to 2.3 eV too high. Nine of the alloy channels weren't compared, SiGe among them. The channel's gap, which the barrier for electrons subtracts, is unchecked, as are the density, the permittivity and the bonds.", "properties": {}}, "caveats": ["The potential feels no long-range field, and it sets where the ions near the interface end up, and so the interface's dipole. Melting eight pairs again in r²SCAN moved their mean barriers by up to 0.7 eV, and the standard errors leave that out.", "A stack has a gap if r²SCAN gives it over 0.3 eV at its one k-point. The others are averaged in, and the mean is unsound if they are the majority.", "By our own rule, a cell is partly crystallised if its cations' strongest Bragg peak is over half a perfect crystal's. Glassy ones have 0.15 to 0.4 of it, and some lie between.", "The hybrid's gaps of these glasses can miss those of real films by about 2 eV either way. Silica's is 9.9 eV against a measured 8.9 (Afanas'ev and Stesmans, 2000)."], "this_stack": {"electron_barrier_ev": 2.949, "hole_barrier_ev": 5.256, "r2scan_gap_at_one_k_point_ev": 1.065}, "mean_of_all_stacks": {"electron_barrier_ev": 3.547, "hole_barrier_ev": 4.659, "percent_with_a_gap": 70.0}, "partly_crystallised": false, "strongest_bragg_peak_of_the_cations": 0.139, "mean_atom_of_the_channel_faces": {"bonds_to_insulator_anions": 2.0, "bonds_to_insulator_cations": 0.0, "bonds_along_the_face": 0.0, "share_with_under_four_bonds": 0.0}, "largest_force_left_ev_angstrom": 0.082, "quench_ps": 13.8, "structure_from_learned_potential": {"lattice_angstrom": [[10.88, 0.0, 0.0], [0.0, 10.88, 0.0], [0.0, 0.0, 34.104]], "sites_fractional": [["Si", 0.9835, 0.9675, 0.3998], ["Si", 0.2842, 0.2992, 0.408], ["Si", 0.0229, 0.531, 0.3993], ["Si", 0.2346, 0.7284, 0.3954], ["Si", 0.5148, 0.0218, 0.3944], ["Si", 0.7336, 0.2122, 0.4009], ["Si", 0.494, 0.4888, 0.3966], ["Si", 0.7686, 0.7735, 0.3882], ["Si", 0.1294, 0.3775, 0.3633], ["Si", 0.3664, 0.1389, 0.3629], ["Si", 0.1255, 0.872, 0.3581], ["Si", 0.378, 0.621, 0.3572], ["Si", 0.6336, 0.3689, 0.3614], ["Si", 0.8798, 0.1167, 0.3604], ["Si", 0.6194, 0.8804, 0.3545], ["Si", 0.88, 0.6235, 0.3559], ["Si", 0.0028, 0.2511, 0.322], ["Si", 0.2509, 0.0051, 0.321], ["Si", 0.002, 0.7519, 0.3172], ["Si", 0.248, 0.4974, 0.3192], ["Si", 0.5001, 0.2511, 0.3206], ["Si", 0.7539, 0.0025, 0.3177], ["Si", 0.4975, 0.7487, 0.3177], ["Si", 0.7502, 0.496, 0.3194], ["Si", 0.125, 0.125, 0.2791], ["Si", 0.375, 0.375, 0.2791], ["Si", 0.125, 0.625, 0.2791], ["Si", 0.375, 0.875, 0.2791], ["Si", 0.625, 0.125, 0.2791], ["Si", 0.875, 0.375, 0.2791], ["Si", 0.625, 0.625, 0.2791], ["Si", 0.875, 0.875, 0.2791], ["Si", 0.0, 0.0, 0.2393], ["Si", 0.25, 0.25, 0.2393], ["Si", 0.0, 0.5, 0.2393], ["Si", 0.25, 0.75, 0.2393], ["Si", 0.5, 0.0, 0.2393], ["Si", 0.75, 0.25, 0.2393], ["Si", 0.5, 0.5, 0.2393], ["Si", 0.75, 0.75, 0.2393], ["Si", 0.125, 0.375, 0.1994], ["Si", 0.375, 0.125, 0.1994], ["Si", 0.125, 0.875, 0.1994], ["Si", 0.375, 0.625, 0.1994], ["Si", 0.625, 0.375, 0.1994], ["Si", 0.875, 0.125, 0.1994], ["Si", 0.625, 0.875, 0.1994], ["Si", 0.875, 0.625, 0.1994], ["Si", 0.0, 0.25, 0.1595], ["Si", 0.25, 0.0, 0.1595], ["Si", 0.0, 0.75, 0.1595], ["Si", 0.25, 0.5, 0.1595], ["Si", 0.5, 0.25, 0.1595], ["Si", 0.75, 0.0, 0.1595], ["Si", 0.5, 0.75, 0.1595], ["Si", 0.75, 0.5, 0.1595], ["Si", 0.125, 0.125, 0.1196], ["Si", 0.375, 0.375, 0.1196], ["Si", 0.125, 0.625, 0.1196], ["Si", 0.375, 0.875, 0.1196], ["Si", 0.625, 0.125, 0.1196], ["Si", 0.875, 0.375, 0.1196], ["Si", 0.625, 0.625, 0.1196], ["Si", 0.875, 0.875, 0.1196], ["Si", 0.9988, 0.0003, 0.0797], ["Si", 0.2518, 0.2518, 0.0787], ["Si", 0.9971, 0.5015, 0.0799], ["Si", 0.2519, 0.7468, 0.0819], ["Si", 0.5003, 0.0014, 0.0799], ["Si", 0.7532, 0.2456, 0.0805], ["Si", 0.4999, 0.4989, 0.078], ["Si", 0.7473, 0.7497, 0.0784], ["Si", 0.124, 0.3783, 0.0403], ["Si", 0.3805, 0.1286, 0.039], ["Si", 0.1266, 0.8699, 0.0438], ["Si", 0.3685, 0.6257, 0.0395], ["Si", 0.6295, 0.3679, 0.0408], ["Si", 0.8741, 0.1208, 0.0384], ["Si", 0.6202, 0.8749, 0.0388], ["Si", 0.8694, 0.6218, 0.0386], ["Si", 0.9825, 0.2696, 0.0019], ["Si", 0.2636, 0.9823, 0.0058], ["Si", 0.0159, 0.7348, 0.0035], ["Si", 0.2175, 0.5282, 0.9999], ["Si", 0.5329, 0.2257, 0.999], ["Si", 0.7306, 0.0116, 0.9984], ["Si", 0.4641, 0.7778, 0.0015], ["Si", 0.7697, 0.4682, 0.9997], ["O", 0.2716, 0.7141, 0.7179], ["O", 0.1606, 0.7762, 0.4994], ["O", 0.3629, 0.8823, 0.9873], ["O", 0.9453, 0.4934, 0.4389], ["O", 0.4811, 0.3107, 0.5504], ["B", 0.4228, 0.6456, 0.8751], ["B", 0.8357, 0.8046, 0.527], ["O", 0.8439, 0.7944, 0.9115], ["B", 0.8333, 0.8059, 0.4517], ["O", 0.8092, 0.8069, 0.5641], ["O", 0.7308, 0.7264, 0.4366], ["O", 0.261, 0.9953, 0.668], ["O", 0.6979, 0.4965, 0.9594], ["B", 0.5435, 0.8712, 0.7558], ["B", 0.7394, 0.46, 0.501], ["B", 0.7201, 0.2272, 0.7983], ["O", 0.7767, 0.0213, 0.555], ["B", 0.1762, 0.3428, 0.4798], ["O", 0.8036, 0.2325, 0.4431], ["B", 0.6222, 0.9567, 0.8646], ["O", 0.245, 0.9848, 0.8683], ["O", 0.1354, 0.5521, 0.7346], ["B", 0.264, 0.3973, 0.8554], ["O", 0.7365, 0.3345, 0.8166], ["B", 0.4846, 0.087, 0.9029], ["O", 0.0161, 0.3742, 0.743], ["B", 0.8177, 0.1559, 0.4755], ["O", 0.1543, 0.1292, 0.9103], ["O", 0.0322, 0.7332, 0.8091], ["O", 0.496, 0.2956, 0.9584], ["O", 0.5229, 0.7094, 0.8902], ["B", 0.5437, 0.2991, 0.921], ["B", 0.3463, 0.803, 0.7339], ["N", 0.9292, 0.8885, 0.8515], ["O", 0.4616, 0.0561, 0.6528], ["O", 0.3868, 0.2604, 0.776], ["O", 0.366, 0.0892, 0.9162], ["O", 0.5415, 0.9789, 0.8945], ["B", 0.5523, 0.1351, 0.6401], ["B", 0.8319, 0.1039, 0.7508], ["O", 0.3044, 0.0824, 0.6052], ["B", 0.2782, 0.2727, 0.7971], ["O", 0.4016, 0.858, 0.491], ["O", 0.3003, 0.042, 0.8047], ["O", 0.66, 0.3921, 0.5224], ["O", 0.5913, 0.1938, 0.7874], ["B", 0.1165, 0.8685, 0.5226], ["O", 0.885, 0.377, 0.9904], ["B", 0.7104, 0.6987, 0.6905], ["B", 0.0943, 0.2771, 0.7467], ["B", 0.5345, 0.392, 0.5256], ["O", 0.5144, 0.7138, 0.9612], ["O", 0.0539, 0.9868, 0.6896], ["B", 0.2242, 0.6334, 0.7448], ["B", 0.1985, 0.6602, 0.5083], ["O", 0.6077, 0.0391, 0.8324], ["O", 0.1289, 0.6322, 0.4122], ["O", 0.5439, 0.197, 0.8975], ["O", 0.0401, 0.2174, 0.9609], ["B", 0.1035, 0.9264, 0.5931], ["O", 0.9515, 0.817, 0.97], ["O", 0.2771, 0.6392, 0.7811], ["O", 0.1276, 0.5854, 0.5315], ["O", 0.8568, 0.4194, 0.4987], ["O", 0.7157, 0.1233, 0.4958], ["N", 0.8827, 0.1095, 0.8791], ["B", 0.1257, 0.1351, 0.949], ["N", 0.7145, 0.7421, 0.6553], ["B", 0.4651, 0.2809, 0.589], ["O", 0.8102, 0.1509, 0.788], ["O", 0.1699, 0.2491, 0.5895], ["O", 0.5458, 0.2054, 0.607], ["B", 0.2961, 0.5913, 0.817], ["B", 0.7425, 0.7527, 0.7558], ["O", 0.7932, 0.285, 0.9203], ["B", 0.6883, 0.4706, 0.92], ["O", 0.7806, 0.9466, 0.9583], ["N", 0.3928, 0.3999, 0.4179], ["B", 0.385, 0.867, 0.4503], ["O", 0.0509, 0.3557, 0.4824], ["O", 0.7446, 0.1257, 0.7233], ["O", 0.7081, 0.57, 0.4834], ["O", 0.7393, 0.9347, 0.617], ["O", 0.5881, 0.4062, 0.9051], ["O", 0.2739, 0.4039, 0.8947], ["N", 0.2478, 0.4068, 0.509], ["O", 0.3103, 0.6164, 0.4945], ["B", 0.751, 0.5891, 0.8598], ["N", 0.3692, 0.6007, 0.9117], ["B", 0.56, 0.0602, 0.7981], ["B", 0.4963, 0.9125, 0.5071], ["B", 0.771, 0.9225, 0.5798], ["O", 0.2917, 0.9017, 0.7519], ["O", 0.2678, 0.4665, 0.9597], ["B", 0.7265, 0.8707, 0.652], ["O", 0.1183, 0.9275, 0.8145], ["O", 0.1696, 0.2752, 0.7789], ["O", 0.3656, 0.3302, 0.6085], ["O", 0.6563, 0.1443, 0.6618], ["O", 0.4721, 0.7922, 0.7342], ["N", 0.8632, 0.8094, 0.4906], ["B", 0.3017, 0.4932, 0.9222], ["B", 0.1904, 0.1272, 0.5942], ["O", 0.4601, 0.9491, 0.4324], ["O", 0.1163, 0.6335, 0.9869], ["O", 0.2871, 0.2871, 0.8373], ["N", 0.4907, 0.9844, 0.7717], ["B", 0.0364, 0.4965, 0.7522], ["O", 0.3908, 0.6456, 0.8372], ["B", 0.6684, 0.617, 0.4497], ["O", 0.469, 0.4737, 0.5034], ["O", 0.1047, 0.8462, 0.5623], ["B", 0.9129, 0.0054, 0.8645], ["O", 0.953, 0.5597, 0.774], ["O", 0.6627, 0.8452, 0.7645], ["B", 0.1854, 0.4766, 0.541], ["O", 0.5811, 0.5786, 0.4253], ["O", 0.6282, 0.1156, 0.9855], ["B", 0.4722, 0.6767, 0.9263], ["O", 0.1098, 0.8863, 0.6308], ["O", 0.7061, 0.8728, 0.8619], ["B", 0.0334, 0.0724, 0.7181], ["B", 0.8562, 0.8514, 0.9455], ["B", 0.1416, 0.9573, 0.6628], ["O", 0.0573, 0.013, 0.4389], ["O", 0.7618, 0.5364, 0.8956], ["B", 0.8183, 0.8058, 0.8703], ["B", 0.838, 0.2013, 0.9007], ["B", 0.025, 0.849, 0.8258], ["O", 0.8136, 0.6903, 0.85], ["N", 0.59, 0.9613, 0.5223], ["O", 0.9295, 0.1104, 0.4861], ["O", 0.0954, 0.1817, 0.7202], ["O", 0.2316, 0.4941, 0.8312], ["O", 0.6228, 0.1138, 0.4101], ["B", 0.4994, 0.2903, 0.7885], ["O", 0.096, 0.0511, 0.586], ["N", 0.8712, 0.8635, 0.4159], ["B", 0.3421, 0.0437, 0.6415], ["O", 0.727, 0.9469, 0.6849], ["O", 0.3026, 0.7959, 0.4322], ["O", 0.1786, 0.0525, 0.9739], ["B", 0.7096, 0.0698, 0.6889], ["O", 0.0882, 0.9807, 0.5072], ["B", 0.257, 0.0677, 0.898], ["B", 0.3573, 0.9791, 0.7751], ["B", 0.2161, 0.9851, 0.8297], ["B", 0.2511, 0.3436, 0.5928], ["B", 0.0246, 0.0343, 0.4773], ["B", 0.6948, 0.0371, 0.5247], ["B", 0.3463, 0.4952, 0.5003], ["B", 0.9525, 0.4249, 0.4729], ["O", 0.2192, 0.2661, 0.4506], ["O", 0.2079, 0.4543, 0.5792], ["O", 0.8529, 0.7553, 0.7727], ["O", 0.5344, 0.4019, 0.8012], ["O", 0.6734, 0.539, 0.831], ["O", 0.9408, 0.0483, 0.7444], ["B", 0.9446, 0.6803, 0.7863], ["O", 0.714, 0.663, 0.727], ["B", 0.649, 0.4272, 0.818]]}, "structure_after_r2scan": {"lattice_angstrom": [[10.88, 0.0, 0.0], [0.0, 10.88, 0.0], [0.0, 0.0, 34.104]], "sites_fractional": [["Si", 0.9751, 0.9754, 0.4003], ["Si", 0.2804, 0.3017, 0.4062], ["Si", 0.0222, 0.5349, 0.4007], ["Si", 0.2302, 0.7343, 0.3959], ["Si", 0.5179, 0.0226, 0.3928], ["Si", 0.7301, 0.2181, 0.3956], ["Si", 0.4897, 0.4885, 0.3965], ["Si", 0.7659, 0.7773, 0.3873], ["Si", 0.1273, 0.3823, 0.3631], ["Si", 0.3648, 0.1386, 0.3633], ["Si", 0.12, 0.8767, 0.3593], ["Si", 0.3749, 0.6252, 0.3584], ["Si", 0.6277, 0.3728, 0.3594], ["Si", 0.8787, 0.1202, 0.3583], ["Si", 0.6179, 0.8806, 0.353], ["Si", 0.8781, 0.6242, 0.3574], ["Si", 0.0043, 0.2538, 0.3209], ["Si", 0.2502, 0.0046, 0.321], ["Si", 0.0007, 0.7522, 0.3178], ["Si", 0.2484, 0.5002, 0.3191], ["Si", 0.4979, 0.2496, 0.3199], ["Si", 0.7539, 0.002, 0.3167], ["Si", 0.4953, 0.7472, 0.3173], ["Si", 0.7501, 0.4973, 0.319], ["Si", 0.125, 0.125, 0.2791], ["Si", 0.375, 0.375, 0.2791], ["Si", 0.125, 0.625, 0.2791], ["Si", 0.375, 0.875, 0.2791], ["Si", 0.625, 0.125, 0.2791], ["Si", 0.875, 0.375, 0.2791], ["Si", 0.625, 0.625, 0.2791], ["Si", 0.875, 0.875, 0.2791], ["Si", 0.0, 0.0, 0.2393], ["Si", 0.25, 0.25, 0.2393], ["Si", 0.0, 0.5, 0.2393], ["Si", 0.25, 0.75, 0.2393], ["Si", 0.5, 0.0, 0.2393], ["Si", 0.75, 0.25, 0.2393], ["Si", 0.5, 0.5, 0.2393], ["Si", 0.75, 0.75, 0.2393], ["Si", 0.125, 0.375, 0.1994], ["Si", 0.375, 0.125, 0.1994], ["Si", 0.125, 0.875, 0.1994], ["Si", 0.375, 0.625, 0.1994], ["Si", 0.625, 0.375, 0.1994], ["Si", 0.875, 0.125, 0.1994], ["Si", 0.625, 0.875, 0.1994], ["Si", 0.875, 0.625, 0.1994], ["Si", 0.0, 0.25, 0.1595], ["Si", 0.25, 0.0, 0.1595], ["Si", 0.0, 0.75, 0.1595], ["Si", 0.25, 0.5, 0.1595], ["Si", 0.5, 0.25, 0.1595], ["Si", 0.75, 0.0, 0.1595], ["Si", 0.5, 0.75, 0.1595], ["Si", 0.75, 0.5, 0.1595], ["Si", 0.125, 0.125, 0.1196], ["Si", 0.375, 0.375, 0.1196], ["Si", 0.125, 0.625, 0.1196], ["Si", 0.375, 0.875, 0.1196], ["Si", 0.625, 0.125, 0.1196], ["Si", 0.875, 0.375, 0.1196], ["Si", 0.625, 0.625, 0.1196], ["Si", 0.875, 0.875, 0.1196], ["Si", 0.0007, 0.9984, 0.0804], ["Si", 0.2535, 0.2506, 0.0786], ["Si", 0.9993, 0.5003, 0.0804], ["Si", 0.2533, 0.7463, 0.0817], ["Si", 0.501, 0.0012, 0.0793], ["Si", 0.7527, 0.2444, 0.081], ["Si", 0.5004, 0.4978, 0.0785], ["Si", 0.7491, 0.7484, 0.0787], ["Si", 0.1264, 0.3784, 0.0404], ["Si", 0.3809, 0.1282, 0.0374], ["Si", 0.1289, 0.8712, 0.0437], ["Si", 0.3706, 0.623, 0.0393], ["Si", 0.6286, 0.3666, 0.0411], ["Si", 0.8733, 0.1169, 0.0401], ["Si", 0.6234, 0.8737, 0.0388], ["Si", 0.8725, 0.6201, 0.0392], ["Si", 0.982, 0.2655, 0.0054], ["Si", 0.2659, 0.9795, 0.0043], ["Si", 0.0195, 0.7335, 0.0051], ["Si", 0.2191, 0.5281, 0.9996], ["Si", 0.5376, 0.2236, 0.9981], ["Si", 0.7347, 0.0095, 0.9983], ["Si", 0.4678, 0.7757, 0.0024], ["Si", 0.7741, 0.4642, 0.002], ["O", 0.275, 0.7248, 0.7144], ["O", 0.1332, 0.8033, 0.4937], ["O", 0.366, 0.8781, 0.9874], ["O", 0.9452, 0.4936, 0.4403], ["O", 0.4404, 0.3874, 0.5523], ["B", 0.4137, 0.6681, 0.8758], ["B", 0.8009, 0.8693, 0.5268], ["O", 0.8805, 0.8133, 0.909], ["B", 0.8118, 0.8249, 0.4517], ["O", 0.7821, 0.896, 0.5635], ["O", 0.7178, 0.7367, 0.4357], ["O", 0.2487, 0.0352, 0.6626], ["O", 0.7029, 0.4954, 0.9617], ["B", 0.5475, 0.8907, 0.7467], ["B", 0.7258, 0.4673, 0.4994], ["B", 0.7227, 0.241, 0.7993], ["O", 0.7304, 0.1053, 0.5518], ["B", 0.1616, 0.3475, 0.4753], ["O", 0.8025, 0.2481, 0.4369], ["B", 0.6277, 0.9686, 0.86], ["O", 0.2065, 0.0144, 0.8625], ["O", 0.1462, 0.5601, 0.7341], ["B", 0.2597, 0.4118, 0.8524], ["O", 0.7387, 0.3482, 0.8174], ["B", 0.4753, 0.1069, 0.8911], ["O", 0.0251, 0.3825, 0.7394], ["B", 0.7939, 0.179, 0.4708], ["O", 0.1464, 0.1508, 0.9105], ["O", 0.019, 0.7386, 0.8067], ["O", 0.5057, 0.2916, 0.9563], ["O", 0.51, 0.7381, 0.8904], ["B", 0.5544, 0.3025, 0.9195], ["B", 0.3487, 0.8184, 0.7277], ["N", 0.9245, 0.9089, 0.8452], ["O", 0.4389, 0.12, 0.6473], ["O", 0.39, 0.2687, 0.7783], ["O", 0.3566, 0.1222, 0.9023], ["O", 0.5164, 0.999, 0.8768], ["B", 0.5189, 0.2152, 0.6405], ["B", 0.8209, 0.1416, 0.7446], ["O", 0.282, 0.1159, 0.5983], ["B", 0.2759, 0.2793, 0.7964], ["O", 0.3695, 0.9068, 0.4901], ["O", 0.3037, 0.0435, 0.8018], ["O", 0.6346, 0.4163, 0.5216], ["O", 0.5929, 0.2006, 0.7924], ["B", 0.1001, 0.8892, 0.5205], ["O", 0.882, 0.3668, 0.9904], ["B", 0.7089, 0.7627, 0.6774], ["B", 0.0965, 0.2808, 0.7436], ["B", 0.5101, 0.4354, 0.5229], ["O", 0.5208, 0.7159, 0.9614], ["O", 0.0493, 0.9899, 0.6865], ["B", 0.2308, 0.6473, 0.7428], ["B", 0.1701, 0.6847, 0.4998], ["O", 0.6412, 0.0131, 0.8213], ["O", 0.1273, 0.637, 0.4146], ["O", 0.5525, 0.2067, 0.893], ["O", 0.0436, 0.2029, 0.9671], ["B", 0.1037, 0.9312, 0.5923], ["O", 0.9556, 0.8178, 0.9722], ["O", 0.2835, 0.662, 0.7788], ["O", 0.0902, 0.6049, 0.5176], ["O", 0.8367, 0.4105, 0.4963], ["O", 0.6813, 0.1699, 0.4879], ["N", 0.8952, 0.1394, 0.868], ["B", 0.1289, 0.1323, 0.9494], ["N", 0.6873, 0.8281, 0.6471], ["B", 0.4178, 0.3496, 0.5893], ["O", 0.8119, 0.1718, 0.7838], ["O", 0.1259, 0.2586, 0.5795], ["O", 0.5081, 0.3013, 0.6121], ["B", 0.2965, 0.6107, 0.8149], ["B", 0.7491, 0.7732, 0.7445], ["O", 0.8502, 0.3407, 0.9045], ["B", 0.6879, 0.4898, 0.9222], ["O", 0.7876, 0.947, 0.958], ["N", 0.3883, 0.4005, 0.4186], ["B", 0.3757, 0.8874, 0.4492], ["O", 0.0355, 0.3455, 0.4835], ["O", 0.7348, 0.1929, 0.7206], ["O", 0.7101, 0.5809, 0.4824], ["O", 0.7218, 0.0302, 0.6156], ["O", 0.6042, 0.4096, 0.9054], ["O", 0.2647, 0.4244, 0.8915], ["N", 0.2275, 0.4339, 0.4992], ["O", 0.2878, 0.6455, 0.4908], ["B", 0.7362, 0.6193, 0.863], ["N", 0.3729, 0.6092, 0.9117], ["B", 0.5718, 0.0605, 0.7939], ["B", 0.4565, 0.9745, 0.506], ["B", 0.7424, 0.0119, 0.5773], ["O", 0.2953, 0.9181, 0.7452], ["O", 0.2685, 0.4708, 0.9582], ["B", 0.6963, 0.9569, 0.6474], ["O", 0.1173, 0.9269, 0.8065], ["O", 0.1734, 0.2724, 0.775], ["O", 0.3013, 0.3644, 0.6041], ["O", 0.6162, 0.2285, 0.6655], ["O", 0.4748, 0.8113, 0.7258], ["N", 0.8236, 0.8444, 0.4911], ["B", 0.3003, 0.5041, 0.921], ["B", 0.1605, 0.1427, 0.5888], ["O", 0.4691, 0.9492, 0.4319], ["O", 0.1184, 0.6336, 0.9869], ["O", 0.2728, 0.2965, 0.8363], ["N", 0.4939, 0.9982, 0.7664], ["B", 0.0434, 0.5046, 0.7488], ["O", 0.3768, 0.6734, 0.8382], ["B", 0.6643, 0.6229, 0.4487], ["O", 0.4503, 0.5051, 0.4956], ["O", 0.1147, 0.8593, 0.56], ["B", 0.9162, 0.0292, 0.8566], ["O", 0.9542, 0.567, 0.7683], ["O", 0.6685, 0.8658, 0.7527], ["B", 0.1468, 0.4966, 0.528], ["O", 0.5812, 0.5747, 0.4249], ["O", 0.6348, 0.1152, 0.9849], ["B", 0.472, 0.6893, 0.9266], ["O", 0.1226, 0.8885, 0.6294], ["O", 0.7144, 0.9075, 0.8776], ["B", 0.0201, 0.0815, 0.7123], ["B", 0.8711, 0.8587, 0.9453], ["B", 0.1402, 0.9721, 0.6595], ["O", 0.0365, 0.0259, 0.4411], ["O", 0.7378, 0.583, 0.901], ["B", 0.8233, 0.8322, 0.8716], ["B", 0.875, 0.2436, 0.8879], ["B", 0.0176, 0.8593, 0.8205], ["O", 0.7918, 0.7214, 0.8504], ["N", 0.5411, 0.0348, 0.5229], ["O", 0.8916, 0.116, 0.4859], ["O", 0.0893, 0.1843, 0.7178], ["O", 0.2398, 0.5042, 0.8251], ["O", 0.626, 0.1155, 0.4078], ["B", 0.4992, 0.2964, 0.7939], ["O", 0.0735, 0.0546, 0.5889], ["N", 0.8619, 0.8716, 0.4159], ["B", 0.3233, 0.0896, 0.6352], ["O", 0.6821, 0.0226, 0.682], ["O", 0.2963, 0.8126, 0.4314], ["O", 0.1936, 0.0399, 0.9672], ["B", 0.6774, 0.1463, 0.6878], ["O", 0.0548, 0.0013, 0.5103], ["B", 0.2405, 0.0955, 0.891], ["B", 0.3605, 0.9909, 0.7703], ["B", 0.2069, 0.9943, 0.8236], ["B", 0.1941, 0.3631, 0.583], ["B", 0.9939, 0.0486, 0.4781], ["B", 0.6498, 0.1045, 0.5207], ["B", 0.3257, 0.5232, 0.4925], ["B", 0.9396, 0.4177, 0.4725], ["O", 0.2045, 0.2682, 0.4473], ["O", 0.1453, 0.4658, 0.5663], ["O", 0.8415, 0.7546, 0.7692], ["O", 0.5305, 0.4051, 0.8096], ["O", 0.6711, 0.5497, 0.8351], ["O", 0.9124, 0.0669, 0.7325], ["B", 0.9385, 0.6852, 0.7818], ["O", 0.7392, 0.7047, 0.7096], ["B", 0.6482, 0.4366, 0.8233]]}, "definitions": "The barrier for holes is the channel's valence edge less the insulator's, and that for electrons is the insulator's conduction edge less the channel's. By our own rule, the glass's valence edge passes over one filled level for every 20 anions, which in oxides usually puts it 0.2 to 0.7 eV under the highest, and with nitrogen can put it further. Its conduction edge passes over up to as many empty levels that are spread over fewer than ten atoms.", "run_times": ["r²SCAN and HSE06 on the channel's crystal in our DFT code (8 atoms): 26 s on 16 vCPUs (Intel Xeon).", "melt, quench and vibrations of the glass with PET-MAD, 6 runs (136 atoms): 3,116 to 3,662 s each on 4 vCPUs (AMD EPYC).", "r²SCAN relaxation of the glass in our DFT code, 6 runs (136 atoms): 267 to 614 s each on 16 vCPUs (AMD EPYC).", "levels of the glass in our DFT code, once with HSE06 and twice with dielectric-dependent PBE0, 6 runs (136 atoms): 263 to 459 s each on 16 vCPUs (AMD EPYC, Intel Xeon).", "melt and quench of the insulator on the channel with PET-MAD, 10 runs (249 atoms): 775 to 1,265 s each on 16 vCPUs (AMD EPYC, Intel Xeon).", "r²SCAN relaxation of the stack in our DFT code, 10 runs (249 atoms): 181 to 409 s each on 16 vCPUs (AMD EPYC, Intel Xeon)."]}